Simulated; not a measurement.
{"formula": "Ba2CaAl2As4", "space_group": "C2/m", "property": "point defect", "of": {"defect": "Cr on Al's site"}, "method": {"name": "r²SCAN+rVV10 supercell at one k-point, searched from several starting structures in PBEsol, corrected for its size, and set against HSE06's band edges", "program": "VASP 6.6.1, with our DFT code for the band edges and the permittivity, and pydefect 0.10.1 for the correction", "known_error": "Twenty-nine levels of Ti to Cu, nearly all in tetrahedral semiconductors, were 0.2 eV from measured ones on average, but both in gaps of over 3.5 eV were 0.8 too high; formation energies were 0.5 eV off for Schottky and Frenkel pairs, nearly all in halides, and a like calculation of neutral oxygen vacancies was 0.8 eV off."}, "notes": ["Charges from +3 to −3 were calculated, in a supercell of 54 atoms whose images lie 11.0 Å apart. There, at one mean-value k-point, away from Γ, VASP relaxed 39 defect structures with PBEsol, and then, with r²SCAN+rVV10, the best at each charge that the defect held. A relaxation stops, often at its first step in the second functional, once it is predicted to gain under 4 meV more in the first or 8 meV in the second, and that gain is counted. One that runs out of steps may have up to 50 meV left. The size correction (after Kumagai and Oba) uses a static permittivity of 15.1 to 17.9 by axis.", "Where Cr has a partly filled d or f shell, its levels are less sure, since r²SCAN misplaces such a shell."], "caution": "Some of these results are doubtful; see the notes after them.", "values": {"host_band_gap_eV": 0.84, "stable_charges": [1, 0, -1], "transition_levels": [{"charges": "+1/0", "above_valence_band_eV": 0.11, "below_conduction_band_eV": 0.73}, {"charges": "0/-1", "above_valence_band_eV": 0.47, "below_conduction_band_eV": 0.37}], "formation_energy_with_fermi_level_at_valence_band_top_eV": {"+1": 0.41, "0": 0.52, "-1": 0.99, "-2": 1.93}, "formation_energy_with_fermi_level_in_mid_gap_eV": 0.52, "growth_for_these_energies": {"favours_the_defect": "most", "chemical_potentials_from_elements_at_0_K_eV": {"Cr": 0.0, "Al": -0.65}, "in_equilibrium_with": ["solid Ca₃Al₂As₄ (structure by analogy)", "solid CrAs from the Materials Project", "solid Ca₃AlAs₃ from the Materials Project"]}, "unpaired_electrons": {"+1": 2, "0": 3, "-1": 4}, "capture_of_a_carrier": {"charge_before": -1, "captures": "hole", "zero_phonon_line_eV": 0.47, "relaxation_energy_eV": 0.17, "mean_phonon_energy_meV": 20, "huang_rhys_factor": 8.4, "classical_barrier_to_nonradiative_capture_eV": 0.13, "emission_peak_if_radiative_eV": 0.3, "emission_width_at_300_K_eV": 0.22}}, "structure": {"cell": {"a": 15.914, "b": 4.129, "c": 7.767, "beta": 109.65}, "sites": [["Ba", "4i", 0.1235, 0, 0.5445], ["Ca", "2a", 0, 0, 0], ["Al", "4i", 0.3296, 0, 0.0231], ["As", "4i", 0.2106, 0, 0.181], ["As", "4i", 0.475, 0, 0.2502]], "relaxed_in": "r²SCAN+rVV10", "starting_structure": "a calculated one from the Alexandria database"}, "ground_state": {"method": "r²SCAN+rVV10", "program": "our DFT code", "energy_above_hull_meV_per_atom": 5, "magnetic_order": "none"}, "notes_on_the_results": {"notes": ["Aligned by the mean electrostatic potential, HSE06's valence-band top lies 0.21 eV below r²SCAN+rVV10's, and its conduction-band bottom 0.09 eV above r²SCAN+rVV10's, whose gap is 0.53 eV with the supercell's settings. Unless it is said below, a deep level stays put while those edges move, so its depth changes by that edge's shift.", "At a charge of +1, with two unpaired electrons and 79% of the atoms' spin on one Cr, it has 4 As at 2.30 to 2.53 Å, where Al had 4 As at 2.39 to 2.58 Å. At a charge of 0, with three unpaired electrons and 85% of the atoms' spin on one Cr, it has 4 As at 2.41 to 2.58 Å, where Al had 4 As at 2.39 to 2.58 Å. At a charge of −1, with four unpaired electrons and 90% of the atoms' spin on one Cr, it has 4 As at 2.47 to 2.66 Å, where Al had 4 As at 2.39 to 2.58 Å.", "These energies put the crystal 5 meV per atom above its competing phases of other formulas, which is within the functional's error, so it is taken as level with them, which narrows the chemical potentials' range or fixes them.", "At a charge of −1 the defect can capture a hole from the valence-band top, which frees 0.47 eV. The atoms then move, by 2.0 amu^½ Å in mass-weighted distance, and give 0.17 eV to phonons, so the emission peaks at 0.30 eV. Of that relaxation, 0.07 eV is the correction for the cell's size, mostly for the ions' polarisation beyond it. The motion and its forces are only those within the cell. By the forces that set off that motion, the phonons' mean energy is 20 meV, and so the Huang–Rhys factor is 8.4. That makes the band 0.14 eV wide at half its height in the cold, and 0.22 eV at 300 K. The two states' parabolas cross 0.13 eV up, which is the classical barrier to capture without light. Any error in HSE06's gap passes into these energies. Stiff modes rule the phonons' mean energy, so the Huang–Rhys factor is a lower bound. This isn't the light of a transition within Cr's own d or f shells, which wasn't calculated. In our tests in GaN, this method's emission peaks were 0.15 to 0.9 eV too low.", "With the Fermi level at the valence-band top, the formation energy is 2.10 eV at a charge of +3 and 3.94 eV at −3. By these runs those charges are never stable, and in a larger cell the defect may not keep them.", "The level (+1/0) lies inside r²SCAN's own valence band, and would leave the gap if it moved with that edge to HSE06's. The level (+1/0) lies so near the valence-band top that the charge +1 may not be stable. Only the nearest neighbours are listed, so longer bonds may be left out.", "The remaining notes are on the crystal's structure and ground state.", "At its size, the gap in r²SCAN+rVV10 is typically 20 to 40% too narrow, by our tests, and can be under half the real one."]}, "run_times": {"this_property": ["Our DFT code, r²SCAN single point, 2 runs (9 atoms): 9 s (48 k-points) and 16 s (160 k-points) on 4 vCPUs (AMD EPYC).", "Our DFT code, r²SCAN single point with band energies (9 atoms, 96 k-points, bands at 178 k-points): 15 s on 16 vCPUs (AMD EPYC).", "Our DFT code, r²SCAN single point with band energies, 2 runs (9 atoms, 96 k-points): 19 s (bands at 32 k-points) and 19 s (bands at 26 k-points) on 4 vCPUs (AMD EPYC).", "Our DFT code, HSE06 single point with band energies (9 atoms, 80 k-points, bands at 2 k-points): 2.4 min on 16 vCPUs (AMD EPYC).", "Our DFT code, r²SCAN single point with band energies (9 atoms, 80 k-points, bands at 4 k-points): 10 s on 4 vCPUs (AMD EPYC).", "Our DFT code, r²SCAN DFPT Γ-point phonons, permittivity and Born charges with their ground state (9 atoms, 160 k-points, further k-points of its own for the field's response): 95 s on 16 vCPUs (AMD EPYC).", "pydefect, finite-size charge corrections, 42 runs: 2 to 3 s each on 4 vCPUs (Intel Xeon), summing to 86 s.", "Its runs, timed or not, include those on the perfect crystal, and any on an element, but not those behind its hull of competing phases."]}}